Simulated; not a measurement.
{"formula": "Y3Cu2Ag3", "space_group": "P-62m", "property": "plasma frequency and Fermi velocity", "method": {"name": "r²SCAN", "program": "The DFT code and BoltzTraP2 26.3.1", "known_error": "In our tests on 28 metals, its plasma frequencies missed the measured ones by 13% in the median and were mostly too high, most of all in the magnets Fe and FeSn, at 1.7 and 2.6 times the measured."}, "notes": ["BoltzTraP2 interpolated the bands from 1625 irreducible k-points. The sums over the Fermi surface are at 300 K, without spin–orbit coupling. The plasma frequency is Drude's, unscreened. All electrons are taken to have one mean free path λ, which isn't calculated. Correlations that make electrons heavier are left out."], "structure": {"cell": {"a": 7.229, "c": 3.723}, "sites": [["Y", "3f", 0.4022, 0, 0], ["Cu", "2d", "1/3", "2/3", 0.5], ["Ag", "3g", 0.7632, 0, 0.5]], "relaxed_in": "r²SCAN", "starting_structure": "a calculated one from the Alexandria database"}, "values": {"plasma_frequency_eV": 3.27, "rms_fermi_velocity_1e5_m_per_s": 4.0, "resistivity_times_mean_free_path_1e-16_ohm_m2": 20.9, "lowest_plasma_frequency_eV": 3.07, "highest_plasma_frequency_eV": 3.64, "resistivity_times_mean_free_path_along_best_axis_1e-16_ohm_m2": 15.9, "resistivity_times_mean_free_path_along_worst_axis_1e-16_ohm_m2": 24.7}, "ground_state": {"method": "r²SCAN", "program": "dft", "energy_above_hull_meV_per_atom": 40, "magnetic_order": "none"}, "notes_on_the_results": {"notes": ["The plasma frequency is 3.07 eV in the ab plane and 3.64 along c, with a root mean square of 3.27. On their own k-mesh, these sums have 0.54 states per eV and atom at the Fermi level.", "The resistivity times λ is 24.7 × 10⁻¹⁶ Ω m² in the ab plane and 15.9 along c, with a harmonic mean of 20.9."]}, "run_times": {"this_property": ["r²SCAN single point with band energies, 2 runs (8 atoms, 396 k-points): 19 s (bands at 56 k-points) and 25 s (bands at 120 k-points) on 4 vCPUs (AMD EPYC).", "r²SCAN single point with band energies, 8 runs (8 atoms, 396 k-points): from 12 s (bands at 273 k-points) to 25 s (bands at 812 k-points) on 16 vCPUs (AMD EPYC), summing to 2.5 min.", "BoltzTraP2, band interpolation and Boltzmann transport, 5 runs (8 atoms, 6 bands): from 6 s (120 irreducible k-points) to 29 s (1,625 irreducible k-points) on 4 vCPUs (AMD EPYC), summing to 59 s.", "Together these used 46 vCPU-minutes."]}}